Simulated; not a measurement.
{"formula": "C6H13NO2", "space_group": "P1", "property": "spin–orbit splittings at the band edges", "method": {"name": "r²SCAN with spin–orbit coupling", "program": "dft", "known_error": "In our tests on 11 semiconductors with no atom heavier than tellurium, r²SCAN's split-off energies were typically 5% under the measured ones (in Carrier and Wei, arXiv:cond-mat/0403409), while its gaps are usually too narrow, and its spin splittings have had only one test against measurement (Sakano et al., arXiv:1205.3005)."}, "notes": ["The bands, and so the gap, were made self-consistent with spin–orbit coupling, with no atom moved.", "Coordinates of k are in the reciprocal axes of the conventional cell.", "The remaining notes are on the crystal's structure and ground state.", "In a crystal of molecules, the gap in r²SCAN+rVV10 was typically 35 to 45% narrower than by G₀W₀ in our tests."], "values": {"r²SCAN_gap_without_the_coupling_eV": 5.5, "r²SCAN_gap_with_the_coupling_eV": 5.5, "valence_top_at": "near k = (0.25, −0.25, 0)", "conduction_bottom_at": "near k = (0.5, 0, −0.17)", "valence_spin_splitting_meV": 3, "conduction_spin_splitting_meV": 0, "conduction_spin_splitting_coefficient_α_eV_Å": "under 0.05"}, "structure": {"cell": {"a": 5.088, "b": 5.377, "c": 13.363, "alpha": 92.7, "beta": 98.01, "gamma": 111.28}, "sites": [["C", "1a", 0, 0, 0], ["C", "1a", 0.0039, 0.7222, 0.0183], ["C", "1a", 0.0583, 0.3545, 0.5651], ["C", "1a", 0.0744, 0.692, 0.1319], ["C", "1a", 0.3098, 0.9446, 0.1886], ["C", "1a", 0.6303, 0.0893, 0.6423], ["C", "1a", 0.6471, 0.978, 0.4605], ["C", "1a", 0.757, 0.0977, 0.7536], ["C", "1a", 0.7732, 0.8263, 0.7763], ["C", "1a", 0.8255, 0.079, 0.5662], ["C", "1a", 0.8058, 0.612, 0.1809], ["C", "1a", 0.8514, 0.5243, 0.2865], ["H", "1a", 0.1838, 0.4383, 0.6405], ["H", "1a", 0.2044, 0.3434, 0.5138], ["H", "1a", 0.1495, 0.5245, 0.1341], ["H", "1a", 0.169, 0.6927, 0.8864], ["H", "1a", 0.2103, 0.4748, 0.9683], ["H", "1a", 0.2264, 0.1043, 0.1975], ["H", "1a", 0.3565, 0.0269, 0.795], ["H", "1a", 0.3888, 0.9072, 0.2642], ["H", "1a", 0.4229, 0.807, 0.9891], ["H", "1a", 0.4278, 0.9156, 0.6254], ["H", "1a", 0.491, 1.0195, 0.1485], ["H", "1a", 0.4919, 0.7732, 0.4579], ["H", "1a", 0.5285, 0.1064, 0.4385], ["H", "1a", 0.5781, 0.2688, 0.6342], ["H", "1a", 0.5721, 0.3567, 0.8109], ["H", "1a", 0.6267, 0.1417, 0.8931], ["H", "1a", 0.6341, 0.4488, 0.1316], ["H", "1a", 0.654, 0.4623, 0.3184], ["H", "1a", 0.7823, 0.9807, 0.4035], ["H", "1a", 0.7374, 0.7823, 0.1849], ["H", "1a", 0.7943, 0.5702, 0.9869], ["H", "1a", 0.9273, 0.9374, 0.5887], ["H", "1a", 0.9692, 0.2564, 0.7729], ["H", "1a", 0.92, 0.3536, 0.2838], ["H", "1a", 0.9615, 0.4959, 0.538], ["H", "1a", 1.0136, 0.6851, 0.3396], ["O", "1a", 0.2163, 0.1656, 0.9721], ["O", "1a", 0.5557, 0.6583, 0.803], ["O", "1a", 0.7814, 0.0449, 0.0151], ["O", "1a", 0.9972, 0.7874, 0.7649], ["N", "1a", 0.2154, 0.6714, 0.9624], ["N", "1a", 0.5672, 0.1599, 0.8175]], "relaxed_in": "r²SCAN+rVV10", "starting_structure": "a measured one from the Crystallography Open Database"}, "ground_state": {"method": "r²SCAN+rVV10", "program": "dft", "energy_above_hull_meV_per_atom": 63, "magnetic_order": "none"}, "notes_on_the_results": {"notes": ["Without the coupling, neither edge is a threefold level that lies clear of the other bands, so no split-off energy is given.", "Spins at the valence edge: the band's two branches lie 3.2 meV apart. The edge is a valley away from the k-points at which time reversal makes them meet, so it has no linear coefficient.", "Spins at the conduction edge: the band's two branches lie within 1 meV of each other. Near the zone-boundary point k = (0.5, 0, 0) they have no splitting that is linear in k, or one with a coefficient under 0.05 eV Å.", "The remaining notes are on the crystal's structure and ground state.", "Its volume ends 6% smaller than in the measured structure from which it began. The calculation leaves out thermal and zero-point expansion."]}, "run_times": {"this_property": ["r²SCAN single point, 2 runs (44 atoms): 6 s (32 k-points) and 26 s (140 k-points) on 16 vCPUs (AMD EPYC).", "r²SCAN single point with band energies, 2 runs (44 atoms, 32 k-points): 14 s (bands at 82 k-points) and 22 s (bands at 153 k-points) on 16 vCPUs (AMD EPYC).", "r²SCAN+SOC single point with band energies (44 atoms, 32 k-points, with a search for the band edges over many further k-points): 79 s on 16 vCPUs (AMD EPYC).", "Together these used 39 vCPU-minutes."]}}